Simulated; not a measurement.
{"formula": "MgAg5", "space_group": "R32", "property": "Bader charges", "method": {"name": "r²SCAN, with Bader's analysis of the density", "program": "our DFT code", "known_error": "In our tests on over 100 crystals, our DFT code's and VASP's mean charges of an element differed by 0.01 e in the median, and by about 0.3 e at most, in perchlorates, where our DFT code's match a calculation with all the electrons."}, "notes": ["Sites are numbered by element in the order of the structure's list, and are given only where an element's atoms differ by 0.05 e or more.", "A Bader charge is not an oxidation state: in a salt it's usually smaller, and in an alloy it also counts how the atoms share the space.", "Our own script averages the atoms' charges, and gives any maximum of the density on a bond between two like atoms of a non-metal or metalloid to those atoms.", "Electrons between the atoms, as in an electride, count as an atom's unless the density has a maximum there."], "structure": {"cell": {"a": 5.031, "c": 14.3}, "sites": [["Mg", "3a", 0, 0, 0], ["Ag", "6c", 0, 0, 0.3324], ["Ag", "9e", 0.6682, 0, 0.5]], "relaxed_in": "r²SCAN", "starting_structure": "a calculated one from the Materials Project"}, "values": {"mean_charges_e": {"Mg": 1.56, "Ag": -0.31}, "charges_of_unlike_sites_e": {"Ag1": -0.41, "Ag2": -0.25}, "mean_basin_volumes_Å3": {"Mg": 6.3, "Ag": 19.6}}, "ground_state": {"method": "r²SCAN", "program": "our DFT code", "energy_above_hull_meV_per_atom": 10, "magnetic_order": "none"}, "run_times": {"this_property": ["Our DFT code, r²SCAN single point with Bader charges (6 atoms, 1,024 k-points): 14 s on 4 vCPUs (AMD EPYC)."]}}